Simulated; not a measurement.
{"series": "Exchange of hydroxide, oxide or water for C₆H₆O₃, to give M(IV) with 1 × maltolate, at a net charge of −2", "what_changes": "the element M", "about": "These values are gathered from the members' own records, and the series may have further members that aren't given here. A pair of members is compared in the methods that have both. The methods disagree on it if two put it in opposite orders, each by more than any stated margin, and it's otherwise too close to tell if one is within that margin. Signs are counted likewise. A percentage is null where the mean size is within the margin. Agreement between methods doesn't show that they're right.", "quantities": [{"quantity": "log₁₀ K of exchange, with 12 outer waters", "methods_and_checks": ["Single points in def2-TZVPD and SMD water, with any CCSD(T) in a local approximation (DLPNO) and near its basis limit, on B3LYP-D4's structures and vibrations of the lowest forms that a learned potential proposed, at 25 °C. Any CCSD(T) has ωB97M-V's outer waters. All methods share their arrangements, which scatter by about 6 kJ/mol a solute, so small differences between members may be chance. We found too few measured constants of this sort to check it. As a rough guide, this is the check of our binding constants. Against 553 binding constants that were measured, or follow from measured constants, ωB97M-V's values with 12 outer waters were 2.5 powers of ten off on average (50% of their mean size), with a mean error of +1.8.", {"for": ["Ti"], "about": "The local approximation can err more for a metal's oxo ions than for other species. On seven such reactions it was within 0.04 eV of canonical CCSD(T) for four, and off by 1.0, 2.2 and 2.3 powers of ten for the rest, the last being for HMnO₄'s pKa with no outer waters, which it puts at −2.0 against the canonical −4.3 (about 50% off)."}], "members": [{"member": "Si", "note": "[SiO₂(OH)₂]²⁻ + C₆H₆O₃ ⇌ [SiO₂(C₆H₅O₃)(OH)]²⁻ + H₂O. Its record lists a doubt.", "ωB97M-V": 1.0, "PBE0-D3(BJ)": 0.2, "r²SCAN-D4": -0.3, "CCSD(T)": 1.2}, {"member": "Ti", "note": "[TiO(OH)₄]²⁻ + C₆H₆O₃ ⇌ [TiO(C₆H₅O₃)(OH)₃]²⁻ + H₂O.", "ωB97M-V": 5.9, "PBE0-D3(BJ)": 5.8, "r²SCAN-D4": 6.7, "CCSD(T)": 7.6}, {"member": "Ge", "note": "[Ge(OH)₆]²⁻ + C₆H₆O₃ ⇌ [Ge(C₆H₅O₃)(OH)₅]²⁻ + H₂O.", "ωB97M-V": 3.6, "PBE0-D3(BJ)": 3.8, "r²SCAN-D4": 3.3}, {"member": "Hf", "note": "[Hf(OH)₆]²⁻ + C₆H₆O₃ ⇌ [Hf(C₆H₅O₃)(OH)₅]²⁻ + H₂O. Its record lists a doubt.", "ωB97M-V": 4.8, "PBE0-D3(BJ)": 5.5, "r²SCAN-D4": 5.5}], "agreement": {"margin": 0.5, "all methods": {"on_each_member's_sign": {"agree": 3, "disagree": 0, "too_close_to_tell": 1}, "on_each_pair's_order": {"agree": 5, "disagree": 0, "too_close_to_tell": 1}}, "PBE0-D3(BJ) against ωB97M-V": {"on_each_member's_sign": {"agree": 3, "disagree": 0, "too_close_to_tell": 1}, "on_each_pair's_order": {"agree": 5, "disagree": 0, "too_close_to_tell": 1}, "mean_difference": 0.0, "mean_absolute_difference_as_percent_of_the_mean_size": 11.8, "mean_absolute_difference_in_changes_between_members_as_percent_of_their_mean_size": 30.2}, "r²SCAN-D4 against ωB97M-V": {"on_each_member's_sign": {"agree": 3, "disagree": 0, "too_close_to_tell": 1}, "on_each_pair's_order": {"agree": 6, "disagree": 0}, "mean_difference": -0.025, "mean_absolute_difference_as_percent_of_the_mean_size": 20.3, "mean_absolute_difference_in_changes_between_members_as_percent_of_their_mean_size": 45.9}, "CCSD(T) against ωB97M-V": {"on_each_member's_sign": {"agree": 2, "disagree": 0}, "on_each_pair's_order": {"agree": 1, "disagree": 0}, "mean_difference": 0.95, "mean_absolute_difference_as_percent_of_the_mean_size": 27.5, "mean_absolute_difference_in_changes_between_members_as_percent_of_their_mean_size": 30.6}}}, {"quantity": "log₁₀ K of exchange, with no outer waters", "methods_and_checks": ["Single points in def2-TZVPD and SMD water, with any CCSD(T) in a local approximation (DLPNO) and near its basis limit, on B3LYP-D4's structures and vibrations of the lowest forms that a learned potential proposed, at 25 °C. Each species' form was chosen by ωB97M-V, allowing for outer waters, and so needn't be its lowest without them, or in another method. We found too few measured constants of this sort to check it. As a rough guide, this is the check of our binding constants. Against 553 binding constants that were measured, or follow from measured constants, ωB97M-V's values with no outer waters were 9.3 powers of ten off on average (185% of their mean size), with a mean error of +9.3.", {"for": ["Ti"], "about": "The local approximation can err more for a metal's oxo ions than for other species. On seven such reactions it was within 0.04 eV of canonical CCSD(T) for four, and off by 1.0, 2.2 and 2.3 powers of ten for the rest, the last being for HMnO₄'s pKa with no outer waters, which it puts at −2.0 against the canonical −4.3 (about 50% off)."}], "members": [{"member": "Si", "note": "[SiO₂(OH)₂]²⁻ + C₆H₆O₃ ⇌ [SiO₂(C₆H₅O₃)(OH)]²⁻ + H₂O. Its record lists a doubt.", "ωB97M-V": -1.7, "PBE0-D3(BJ)": -2.4, "r²SCAN-D4": -2.0, "LC-ωPBE-D3(BJ)": -2.0, "CCSD(T)": -1.5}, {"member": "Ti", "note": "[TiO(OH)₄]²⁻ + C₆H₆O₃ ⇌ [TiO(C₆H₅O₃)(OH)₃]²⁻ + H₂O.", "ωB97M-V": 5.1, "PBE0-D3(BJ)": 5.2, "r²SCAN-D4": 6.4, "LC-ωPBE-D3(BJ)": 4.9, "CCSD(T)": 6.8}, {"member": "Ge", "note": "[Ge(OH)₆]²⁻ + C₆H₆O₃ ⇌ [Ge(C₆H₅O₃)(OH)₅]²⁻ + H₂O.", "ωB97M-V": 2.0, "PBE0-D3(BJ)": 1.7, "r²SCAN-D4": 2.3, "LC-ωPBE-D3(BJ)": 1.4}, {"member": "Hf", "note": "[Hf(OH)₆]²⁻ + C₆H₆O₃ ⇌ [Hf(C₆H₅O₃)(OH)₅]²⁻ + H₂O. Its record lists a doubt.", "ωB97M-V": 4.0, "PBE0-D3(BJ)": 4.3, "r²SCAN-D4": 4.7, "LC-ωPBE-D3(BJ)": 3.8}], "agreement": {"margin": 0.5, "all methods": {"on_each_member's_sign": {"agree": 4, "disagree": 0}, "on_each_pair's_order": {"agree": 6, "disagree": 0}}, "PBE0-D3(BJ) against ωB97M-V": {"on_each_member's_sign": {"agree": 4, "disagree": 0}, "on_each_pair's_order": {"agree": 6, "disagree": 0}, "mean_difference": -0.15, "mean_absolute_difference_as_percent_of_the_mean_size": 10.9, "mean_absolute_difference_in_changes_between_members_as_percent_of_their_mean_size": 15.2}, "r²SCAN-D4 against ωB97M-V": {"on_each_member's_sign": {"agree": 4, "disagree": 0}, "on_each_pair's_order": {"agree": 6, "disagree": 0}, "mean_difference": 0.5, "mean_absolute_difference_as_percent_of_the_mean_size": 20.3, "mean_absolute_difference_in_changes_between_members_as_percent_of_their_mean_size": 23.2}, "LC-ωPBE-D3(BJ) against ωB97M-V": {"on_each_member's_sign": {"agree": 4, "disagree": 0}, "on_each_pair's_order": {"agree": 6, "disagree": 0}, "mean_difference": -0.325, "mean_absolute_difference_as_percent_of_the_mean_size": 10.2, "mean_absolute_difference_in_changes_between_members_as_percent_of_their_mean_size": 5.8}, "CCSD(T) against ωB97M-V": {"on_each_member's_sign": {"agree": 2, "disagree": 0}, "on_each_pair's_order": {"agree": 1, "disagree": 0}, "mean_difference": 0.95, "mean_absolute_difference_as_percent_of_the_mean_size": 27.9, "mean_absolute_difference_in_changes_between_members_as_percent_of_their_mean_size": 22.1}}}, {"quantity": "the product's shortest bond from the centre to that ligand, in Å", "methods_and_checks": ["B3LYP-D4 in C-PCM water, with no outer waters. Each species' form was chosen by ωB97M-V, allowing for outer waters, and so needn't be its lowest without them, or in another method."], "members": [{"member": "Si", "note": "In [SiO₂(C₆H₅O₃)(OH)]²⁻.", "B3LYP-D4": 1.75}, {"member": "Ti", "note": "In [TiO(C₆H₅O₃)(OH)₃]²⁻.", "B3LYP-D4": 2.088}, {"member": "Ge", "note": "In [Ge(C₆H₅O₃)(OH)₅]²⁻.", "B3LYP-D4": 2.029}, {"member": "Hf", "note": "In [Hf(C₆H₅O₃)(OH)₅]²⁻.", "B3LYP-D4": 2.167}]}]}